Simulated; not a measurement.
{"series": "Defects between the atoms in InP, at a charge of 0, as scatterers of heat", "what_changes": "the guest", "about": "These values are gathered from the members' own records, and the series may have further members that aren't given here. A pair of members is compared in the methods that have both. The methods disagree on it if two put it in opposite orders, each by more than any stated margin, and it's otherwise too close to tell if one is within that margin. Signs are counted likewise. A percentage is null where the mean size is within the margin. Agreement between methods doesn't show that they're right.", "quantities": [{"quantity": "the thermal resistivity that 1e20 defects per cm³ add at 300 K, in m K/kW", "methods_and_checks": ["Each value is from VASP's force constants in that method, our T-matrix for one defect, and phono3py's Boltzmann equation, with our own sum over the three lowest branches. HSE06 and PBEsol take part of their force constants from r²SCAN, so the three aren't independent. Scattering by free carriers is left out, and for dopants that give them the measured added resistivity is typically four times r²SCAN's. For other impurities r²SCAN's is typically off by a factor of 1.6, either way. Both missed our pass mark of 1.5. Defects nearly always lower the conductivity, so the tally of signs says little here."], "members": [{"member": "C", "note": "It's rough in r²SCAN and HSE06, for a reason that its own record gives.", "r²SCAN": 27.3, "HSE06": 24.4, "PBEsol": 30.5}, {"member": "N", "note": "It's rough in every method, for a reason that its own record gives.", "r²SCAN": 24.8, "HSE06": 21.7, "PBEsol": 35.1}, {"member": "O", "note": "It's rough in r²SCAN and HSE06, for a reason that its own record gives.", "r²SCAN": 23.6, "HSE06": 23.7}, {"member": "Ni", "note": "It's rough in HSE06, for a reason that its own record gives.", "r²SCAN": 32.7, "HSE06": 31.3, "PBEsol": 29.8}, {"member": "As", "r²SCAN": 45.4}, {"member": "Pt", "note": "It's rough in every method, for a reason that its own record gives.", "r²SCAN": 72.1, "HSE06": 63.3, "PBEsol": 67.0}], "agreement": {"all methods": {"on_each_member's_sign": {"agree": 5, "disagree": 0}, "on_each_pair's_order": {"agree": 6, "disagree": 4}}, "HSE06 against r²SCAN": {"on_each_member's_sign": {"agree": 5, "disagree": 0}, "on_each_pair's_order": {"agree": 9, "disagree": 1}, "mean_difference": -3.22, "mean_absolute_difference_as_percent_of_the_mean_size": 9.0, "mean_absolute_difference_in_changes_between_members_as_percent_of_their_mean_size": 18.6}, "PBEsol against r²SCAN": {"on_each_member's_sign": {"agree": 4, "disagree": 0}, "on_each_pair's_order": {"agree": 3, "disagree": 3}, "mean_difference": 1.38, "mean_absolute_difference_as_percent_of_the_mean_size": 13.7, "mean_absolute_difference_in_changes_between_members_as_percent_of_their_mean_size": 35.5}}}, {"quantity": "the fall in the conductivity, as a mean over directions, at 300 K with 1e20 defects per cm³, in per cent", "methods_and_checks": ["Each value is from VASP's force constants in that method, our T-matrix for one defect, and phono3py's Boltzmann equation, with our own sum over the three lowest branches. HSE06 and PBEsol take part of their force constants from r²SCAN, so the three aren't independent. Scattering by free carriers is left out, and for dopants that give them the measured added resistivity is typically four times r²SCAN's. For other impurities r²SCAN's is typically off by a factor of 1.6, either way. Both missed our pass mark of 1.5. Defects nearly always lower the conductivity, so the tally of signs says little here."], "members": [{"member": "C", "note": "It's rough in r²SCAN and HSE06, for a reason that its own record gives.", "r²SCAN": 63.4, "HSE06": 63.1, "PBEsol": 61.5}, {"member": "N", "note": "It's rough in every method, for a reason that its own record gives.", "r²SCAN": 61.1, "HSE06": 60.4, "PBEsol": 64.8}, {"member": "O", "note": "It's rough in r²SCAN and HSE06, for a reason that its own record gives.", "r²SCAN": 60.0, "HSE06": 62.4}, {"member": "Ni", "note": "It's rough in HSE06, for a reason that its own record gives.", "r²SCAN": 67.5, "HSE06": 68.7, "PBEsol": 61.0}, {"member": "As", "r²SCAN": 74.2}, {"member": "Pt", "note": "It's rough in every method, for a reason that its own record gives.", "r²SCAN": 82.1, "HSE06": 81.6, "PBEsol": 77.9}], "agreement": {"margin": 1.0, "all methods": {"on_each_member's_sign": {"agree": 5, "disagree": 0}, "on_each_pair's_order": {"agree": 5, "disagree": 3, "too_close_to_tell": 2}}, "HSE06 against r²SCAN": {"on_each_member's_sign": {"agree": 5, "disagree": 0}, "on_each_pair's_order": {"agree": 8, "disagree": 1, "too_close_to_tell": 1}, "mean_difference": 0.42, "mean_absolute_difference_as_percent_of_the_mean_size": 1.5, "mean_absolute_difference_in_changes_between_members_as_percent_of_their_mean_size": 15.6}, "PBEsol against r²SCAN": {"on_each_member's_sign": {"agree": 4, "disagree": 0}, "on_each_pair's_order": {"agree": 3, "disagree": 2, "too_close_to_tell": 1}, "mean_difference": -2.22, "mean_absolute_difference_as_percent_of_the_mean_size": 5.9, "mean_absolute_difference_in_changes_between_members_as_percent_of_their_mean_size": 49.0}}}]}